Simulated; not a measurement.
{"material": "MoAl₅ on ZnTe(001)", "family": "metallic compounds on III–V and II–VI semiconductors", "design": {"semiconductor": "ZnTe", "face": "(001)", "contact": "MoAl5"}, "name": "MoAl₅ on ZnTe(001)", "semiconductor": "ZnTe", "semiconductor_face": "(001)", "contact": "MoAl5", "contact_structure": "relaxed from COD 1522874", "contact_space_group": "P6_322", "spin": "none, so any magnetic order is left out", "terminating_element": null, "segregated_element": null, "method": "Periodic cells of alternating semiconductor and contact, each with two interfaces and its own orientation of the contact, which takes the strain. The learned potential PET-MAD chose each cell's endings and arrangement. Our DFT code then relaxed all but the semiconductor's middle in r²SCAN (PAW, 480 eV). A barrier joins r²SCAN's Fermi level to the bulk's HSE06 band edges through the electrostatic potential in that middle, with spin–orbit coupling in the valence edge. It and the interface energy are means of the cell's two interfaces. The interface energy is against the bulk semiconductor and the strained contact, whose strain energy is the learned potential's, at the chemical potentials given, which are in the middle of any range that is left free, and against the pure element for any added atoms. That with no reservoir has each cell at the potentials that favour it least, of those that the two crystals allow. A relaxation has settled once its forces are under 0.12 eV/Å and the next step promises under 0.03 eV, or once they are under 0.35 eV/Å and two steps have gained under 0.03 eV.", "check_against_measurements": {"summary": "This method failed its comparison with measurements on such contacts. Against 47 published barriers of cleanly laid contacts on III–V crystals, nearly all pure metals and two on an antimony-covered face, it was 0.30 eV off (root mean square), and 0.19 eV too low on average. The difference between two contacts on one crystal was 0.22 eV off, which is worse than the 0.17 eV of predicting none, though the difference between two semiconductors under one metal did beat that. These compounds, the ordered alloys and interface energies are unchecked. So these values are this method's, and aren't known to be a real contact's.", "properties": {}}, "notes": ["with one cell, the barrier is that of the arrangement found, and another search could give a different one", "every interface is clean and at 0 K; the search lets the outer 3 to 4 Å of each crystal mix, which for a reactive metal can take up most or all of the contact, as that may be only 11 Å thick", "the search is short and can miss the lowest arrangement, and the barriers have no image lowering or band bending", "the k-mesh is shifted to leave out the zone's centre, so states at a band's very edge aren't sampled; a negative barrier means that the Fermi level lies in the band, and its size is rough", "VASP supplied the band edges' small steps from the k-mesh to the true extrema, and the spin–orbit shift", "the comparison with measurements above has no II–VI crystal; in a separate one, electron barriers on ZnS, ZnTe and CdTe were nearly 0.4 eV too low"], "caution": "Some of these results are doubtful; see the notes after them.", "electron_barrier_eV": 0.89, "hole_barrier_eV": 1.07, "hse06_band_gap_eV": 1.96, "interface_energy_J_per_m2": 1.15, "interface_energy_with_no_reservoir_J_per_m2": 1.56, "values_are": "means over the cells", "cells_without_a_result": 0, "barrier_standard_error_eV": 0.14, "barrier_standard_error_is": "from the 0.14 eV by which such a contact's cells usually scatter", "chemical_potentials_against_the_elements_eV": {"Zn": -0.57, "Te": -0.57, "Mo": -0.8, "Al": -0.16}, "cells": [{"contact_face": "(0001)", "contact_strains_percent": [6.5, 2.5], "area_angstrom2": 112.2, "formula": "Al115Mo20Te48Zn42", "electron_barrier_eV": 0.89, "hole_barrier_eV": 1.07, "interface_energy_J_per_m2": 1.15, "k_mesh": [4, 2, 1], "largest_force_eV_per_angstrom": 0.074, "relaxation_settled": true, "thickest_mixed_layer_angstrom": 0.0, "contact_atoms": 135, "contact_atoms_over_3.6_angstrom_from_the_semiconductors": 106, "structure_from_the_learned_potential": {"lattice_angstrom": [[-8.647, 0.0, 0.0], [-4.324, -12.971, 0.0], [-3.484, -1.563, 43.548]], "species": ["Al", "Al", "Al", "Al", "Mo", "Mo", "Al", "Mo", "Al", "Mo", "Al", "Mo", "Al", "Al", "Al", "Al", "Al", "Al", "Al", "Al", "Al", "Al", "Al", "Al", "Al", "Al", "Al", "Al", "Al", "Al", "Te", "Te", "Te", "Te", "Te", "Te", "Zn", "Zn", "Zn", "Zn", "Zn", "Zn", "Te", "Te", "Te", "Te", "Te", "Te", "Zn", "Zn", "Zn", "Zn", "Zn", "Zn", "Te", "Te", "Te", "Te", "Te", "Te", "Zn", "Zn", "Zn", "Zn", "Zn", "Zn", "Te", "Te", "Te", "Te", "Te", "Te", "Zn", "Zn", "Zn", "Zn", "Zn", "Zn", "Te", "Te", "Te", "Te", "Te", "Te", "Zn", "Zn", "Zn", "Zn", "Zn", "Zn", "Te", "Te", "Te", "Te", "Te", "Te", "Zn", "Zn", "Zn", "Zn", "Zn", "Zn", "Te", "Te", "Te", "Te", "Te", "Te", "Zn", "Zn", "Zn", "Zn", "Zn", "Zn", "Te", "Te", "Te", "Te", "Te", "Te", "Al", "Al", "Al", "Al", "Al", "Al", "Al", "Al", "Al", "Al", "Al", "Al", "Al", "Al", "Al", "Al", "Al", "Al", "Al", "Al", "Mo", "Mo", "Mo", "Mo", "Mo", "Al", "Al", "Al", "Al", "Al", "Al", "Al", "Al", "Al", "Al", "Al", "Al", "Al", "Al", "Al", "Al", "Al", "Al", "Al", "Al", "Al", "Al", "Al", "Al", "Al", "Al", "Al", "Al", "Al", "Al", "Mo", "Mo", "Mo", "Mo", "Mo", "Al", "Al", "Al", "Al", "Al", "Al", "Al", "Al", "Al", "Al", "Al", "Al", "Al", "Al", "Al", "Al", "Al", "Al", "Al", "Al", "Al", "Al", "Al", "Al", "Al", "Mo", "Mo", "Mo", "Mo", "Mo", "Al", "Al", "Al", "Al", "Al", "Al", "Al", "Al", "Al", "Al", "Al", "Al", "Al", "Al", "Al"], "cartesian_positions_angstrom": [[-7.984, -2.73, -14.654], [-3.673, -10.518, -14.608], [-8.002, -7.894, -14.581], [-3.692, -0.113, -14.573], [-6.542, -0.131, -14.544], [-6.544, -5.299, -14.527], [-3.661, -5.324, -14.538], [-2.232, -2.744, -14.49], [-5.126, -2.712, -14.522], [-10.873, -7.917, -14.476], [-9.469, -10.494, -14.486], [-6.565, -10.519, -14.436], [-5.092, -7.888, -14.428], [-0.769, -0.108, -14.423], [-9.456, -5.307, -14.402], [-2.294, -1.136, -12.39], [-7.932, -1.077, -12.409], [-3.721, -3.577, -12.395], [-5.102, -1.0, -12.396], [-9.372, -3.5, -12.385], [-7.969, -6.192, -12.374], [-8.06, -11.378, -12.38], [-6.57, -3.586, -12.366], [-3.636, -8.881, -12.362], [-9.406, -8.801, -12.363], [-6.593, -8.77, -12.322], [-5.094, -6.104, -12.346], [-10.913, -11.47, -12.327], [-5.101, -11.307, -12.329], [-2.248, -6.334, -12.158], [-6.449, -12.728, -10.085], [-2.159, -4.225, -10.064], [-6.5, -0.064, -10.016], [-10.83, -8.316, -9.971], [-6.498, -4.861, -9.972], [-6.476, -8.984, -9.708], [-4.349, -4.316, -8.448], [-8.623, -12.922, -8.451], [-8.65, -4.342, -8.437], [-4.343, -12.958, -8.416], [-8.671, -8.61, -8.365], [-4.309, -8.608, -8.339], [-8.666, -6.462, -6.868], [-8.644, -2.166, -6.937], [-4.305, -6.442, -6.871], [-4.323, -2.138, -6.954], [-8.678, -10.804, -6.888], [-4.292, -10.814, -6.881], [-6.486, -10.809, -5.35], [-6.486, -6.486, -5.35], [-10.809, -10.809, -5.35], [-2.162, -6.486, -5.35], [-2.162, -2.162, -5.35], [-6.486, -2.162, -5.35], [-6.486, -8.647, -3.822], [-6.486, -4.324, -3.822], [-10.809, -8.647, -3.822], [-2.162, -4.324, -3.822], [-2.162, 0.0, -3.822], [-6.486, 0.0, -3.822], [-4.324, -12.971, -2.293], [-4.324, -8.647, -2.293], [-8.647, -12.971, -2.293], [-8.647, -8.647, -2.293], [-8.647, -4.324, -2.293], [-4.324, -4.324, -2.293], [-4.324, -10.809, -0.764], [-4.324, -6.486, -0.764], [-8.647, -10.809, -0.764], [-8.647, -6.486, -0.764], [-8.647, -2.162, -0.764], [-4.324, -2.162, -0.764], [-6.486, -2.162, 0.764], [-10.809, -10.809, 0.764], [-2.162, -2.162, 0.764], [-6.486, -10.809, 0.764], [-6.486, -6.486, 0.764], [-2.162, -6.486, 0.764], [-6.486, 0.0, 2.293], [-10.809, -8.647, 2.293], [-2.162, 0.0, 2.293], [-6.486, -8.647, 2.293], [-6.486, -4.324, 2.293], [-2.162, -4.324, 2.293], [-4.324, -4.324, 3.822], [-8.647, -12.971, 3.822], [-8.647, -4.324, 3.822], [-4.324, -12.971, 3.822], [-4.324, -8.647, 3.822], [-8.647, -8.647, 3.822], [-4.324, -2.162, 5.35], [-8.647, -10.809, 5.35], [-8.647, -2.162, 5.35], [-4.324, -10.809, 5.35], [-4.324, -6.486, 5.35], [-8.647, -6.486, 5.35], [-10.822, -6.509, 6.844], [-2.18, -2.159, 6.87], [-6.475, -6.49, 6.848], [-6.466, -2.162, 6.872], [-10.798, -10.805, 6.877], [-6.497, -10.798, 6.874], [-2.221, -4.368, 8.379], [-6.42, -4.351, 8.403], [-6.504, -12.964, 8.417], [-6.403, -0.001, 8.424], [-6.505, -8.615, 8.426], [-10.806, -8.631, 8.433], [-8.642, -4.283, 9.75], [-8.591, -0.128, 9.838], [-4.336, -8.851, 9.909], [-8.653, -8.433, 9.961], [-4.311, -4.418, 10.012], [-8.609, -12.859, 10.033], [-8.964, -2.26, 11.296], [-4.468, -11.017, 11.393], [-8.656, -10.544, 11.53], [-4.354, -2.168, 11.523], [-4.288, -6.727, 11.565], [-8.669, -6.178, 11.634], [-2.872, -2.569, 13.85], [-7.164, -10.332, 13.873], [-5.741, -2.501, 13.877], [-7.126, -5.126, 13.878], [-10.058, -10.245, 13.894], [-8.493, -2.58, 13.883], [-10.065, -5.038, 13.887], [-5.708, -7.702, 13.904], [-2.852, -7.779, 13.913], [-4.208, -10.363, 13.95], [-5.756, -12.827, 13.954], [-4.24, -5.224, 13.968], [-11.433, -12.945, 13.984], [-8.5, -7.84, 13.986], [-4.222, -0.036, 14.013], [-1.396, -1.686, 15.964], [-10.048, -6.832, 15.965], [-5.715, -9.448, 16.027], [-10.038, -11.99, 16.038], [-5.705, -4.246, 16.032], [-8.586, -4.287, 16.021], [-4.274, -1.719, 16.074], [-8.59, -9.5, 16.086], [-4.268, -12.041, 16.091], [-4.265, -6.892, 16.102], [-7.113, -6.836, 16.099], [-7.133, -1.683, 16.151], [-7.139, -12.011, 16.159], [-2.831, -4.258, 16.16], [-11.469, -9.446, 16.183], [-5.658, -0.75, 18.237], [-5.654, -11.128, 18.246], [-9.975, -8.525, 18.238], [-5.657, -5.947, 18.238], [-1.327, -3.352, 18.22], [-11.472, -11.249, 18.255], [-7.149, -8.646, 18.238], [-2.812, -6.063, 18.237], [-7.157, -3.477, 18.235], [-2.814, -0.881, 18.227], [-8.649, -0.761, 18.233], [-8.639, -11.136, 18.26], [-4.322, -8.537, 18.265], [-8.638, -5.956, 18.21], [-4.321, -3.351, 18.255], [-4.262, -12.062, 20.407], [-8.586, -9.458, 20.406], [-4.261, -6.857, 20.407], [-8.59, -4.283, 20.39], [-4.263, -1.669, 20.4], [-7.166, -1.681, 20.398], [-7.164, -12.059, 20.407], [-11.486, -9.46, 20.41], [-7.168, -6.865, 20.394], [-2.839, -4.269, 20.401], [-10.033, -12.063, 20.399], [-5.713, -9.469, 20.394], [-10.03, -6.87, 20.383], [-5.71, -4.281, 20.389], [-1.386, -1.687, 20.379], [-11.476, -12.876, 22.562], [-7.153, -10.279, 22.561], [-2.828, -7.688, 22.559], [-7.152, -5.094, 22.551], [-2.829, -2.497, 22.553], [-1.346, -0.0, 22.554], [-9.992, -10.382, 22.566], [-5.668, -7.784, 22.556], [-9.991, -5.192, 22.552], [-5.667, -2.6, 22.556], [-4.312, -0.008, 22.563], [-4.312, -10.385, 22.562], [-8.632, -7.792, 22.558], [-4.309, -5.196, 22.558], [-8.632, -2.606, 22.549], [-10.039, -12.06, 24.721], [-5.716, -9.453, 24.713], [-10.036, -6.868, 24.706], [-5.715, -4.284, 24.708], [-1.39, -1.667, 24.694], [-7.13, -1.683, 24.708], [-7.138, -12.052, 24.708], [-11.461, -9.466, 24.716], [-7.133, -6.872, 24.708], [-2.814, -4.279, 24.703], [-4.269, -12.062, 24.729], [-8.591, -9.473, 24.736], [-4.268, -6.879, 24.734], [-8.588, -4.287, 24.717], [-4.269, -1.687, 24.729], [-5.66, -0.761, 26.894], [-5.669, -11.117, 26.866], [-9.979, -8.543, 26.874], [-5.664, -5.958, 26.884], [-1.333, -3.341, 26.832], [-11.465, -11.26, 26.89], [-7.151, -8.658, 26.885], [-2.83, -6.09, 26.872], [-7.139, -3.471, 26.862], [-2.831, -0.89, 26.863], [-8.642, -0.766, 26.86], [-8.654, -11.144, 26.897], [-4.326, -8.546, 26.888], [-8.63, -5.97, 26.871], [-4.332, -3.352, 26.873]]}, "structure_relaxed_in_r2scan": {"lattice_angstrom": [[-8.647, 0.0, 0.0], [-4.324, -12.971, 0.0], [-3.481, -1.561, 43.591]], "species": ["Al", "Al", "Al", "Al", "Mo", "Mo", "Al", "Mo", "Al", "Mo", "Al", "Mo", "Al", "Al", "Al", "Al", "Al", "Al", "Al", "Al", "Al", "Al", "Al", "Al", "Al", "Al", "Al", "Al", "Al", "Al", "Te", "Te", "Te", "Te", "Te", "Te", "Zn", "Zn", "Zn", "Zn", "Zn", "Zn", "Te", "Te", "Te", "Te", "Te", "Te", "Zn", "Zn", "Zn", "Zn", "Zn", "Zn", "Te", "Te", "Te", "Te", "Te", "Te", "Zn", "Zn", "Zn", "Zn", "Zn", "Zn", "Te", "Te", "Te", "Te", "Te", "Te", "Zn", "Zn", "Zn", "Zn", "Zn", "Zn", "Te", "Te", "Te", "Te", "Te", "Te", "Zn", "Zn", "Zn", "Zn", "Zn", "Zn", "Te", "Te", "Te", "Te", "Te", "Te", "Zn", "Zn", "Zn", "Zn", "Zn", "Zn", "Te", "Te", "Te", "Te", "Te", "Te", "Zn", "Zn", "Zn", "Zn", "Zn", "Zn", "Te", "Te", "Te", "Te", "Te", "Te", "Al", "Al", "Al", "Al", "Al", "Al", "Al", "Al", "Al", "Al", "Al", "Al", "Al", "Al", "Al", "Al", "Al", "Al", "Al", "Al", "Mo", "Mo", "Mo", "Mo", "Mo", "Al", "Al", "Al", "Al", "Al", "Al", "Al", "Al", "Al", "Al", "Al", "Al", "Al", "Al", "Al", "Al", "Al", "Al", "Al", "Al", "Al", "Al", "Al", "Al", "Al", "Al", "Al", "Al", "Al", "Al", "Mo", "Mo", "Mo", "Mo", "Mo", "Al", "Al", "Al", "Al", "Al", "Al", "Al", "Al", "Al", "Al", "Al", "Al", "Al", "Al", "Al", "Al", "Al", "Al", "Al", "Al", "Al", "Al", "Al", "Al", "Al", "Mo", "Mo", "Mo", "Mo", "Mo", "Al", "Al", "Al", "Al", "Al", "Al", "Al", "Al", "Al", "Al", "Al", "Al", "Al", "Al", "Al"], "cartesian_positions_angstrom": [[-7.971, -2.732, -14.663], [-3.654, -10.514, -14.636], [-7.997, -7.908, -14.617], [-3.683, -0.117, -14.615], [-6.523, -0.133, -14.568], [-6.53, -5.314, -14.541], [-3.659, -5.312, -14.591], [-2.215, -2.749, -14.516], [-5.107, -2.718, -14.558], [-10.857, -7.91, -14.523], [-9.444, -10.502, -14.536], [-6.54, -10.52, -14.471], [-5.092, -7.897, -14.507], [-0.772, -0.115, -14.498], [-9.447, -5.308, -14.481], [-2.251, -1.108, -12.41], [-7.955, -1.011, -12.43], [-3.698, -3.54, -12.401], [-5.07, -0.976, -12.416], [-9.346, -3.503, -12.407], [-8.0, -6.184, -12.398], [-8.046, -11.382, -12.397], [-6.539, -3.636, -12.381], [-3.636, -8.785, -12.398], [-9.399, -8.763, -12.401], [-6.548, -8.801, -12.338], [-5.023, -6.145, -12.387], [-10.875, -11.488, -12.358], [-5.023, -11.354, -12.384], [-2.21, -6.296, -12.234], [-6.477, -12.847, -10.024], [-2.178, -4.21, -10.007], [-6.508, -0.026, -9.98], [-10.825, -8.296, -9.958], [-6.51, -4.816, -9.94], [-6.493, -9.037, -9.723], [-4.35, -4.314, -8.435], [-8.627, -12.944, -8.446], [-8.658, -4.319, -8.43], [-4.355, -12.955, -8.42], [-8.665, -8.612, -8.374], [-4.326, -8.609, -8.368], [-8.662, -6.46, -6.855], [-8.643, -2.155, -6.904], [-4.315, -6.454, -6.856], [-4.334, -2.145, -6.914], [-8.678, -10.81, -6.872], [-4.299, -10.808, -6.868], [-6.486, -10.809, -5.35], [-6.486, -6.486, -5.35], [-10.809, -10.809, -5.35], [-2.162, -6.486, -5.35], [-2.162, -2.162, -5.35], [-6.486, -2.162, -5.35], [-6.486, -8.647, -3.822], [-6.486, -4.324, -3.822], [-10.809, -8.647, -3.822], [-2.162, -4.324, -3.822], [-2.162, 0.0, -3.822], [-6.486, 0.0, -3.822], [-4.324, -12.971, -2.293], [-4.324, -8.647, -2.293], [-8.647, -12.971, -2.293], [-8.647, -8.647, -2.293], [-8.647, -4.324, -2.293], [-4.324, -4.324, -2.293], [-4.324, -10.809, -0.764], [-4.324, -6.486, -0.764], [-8.647, -10.809, -0.764], [-8.647, -6.486, -0.764], [-8.647, -2.162, -0.764], [-4.324, -2.162, -0.764], [-6.486, -2.162, 0.764], [-10.809, -10.809, 0.764], [-2.162, -2.162, 0.764], [-6.486, -10.809, 0.764], [-6.486, -6.486, 0.764], [-2.162, -6.486, 0.764], [-6.486, 0.0, 2.293], [-10.809, -8.647, 2.293], [-2.162, 0.0, 2.293], [-6.486, -8.647, 2.293], [-6.486, -4.324, 2.293], [-2.162, -4.324, 2.293], [-4.324, -4.324, 3.822], [-8.647, -12.971, 3.822], [-8.647, -4.324, 3.822], [-4.324, -12.971, 3.822], [-4.324, -8.647, 3.822], [-8.647, -8.647, 3.822], [-4.324, -2.162, 5.35], [-8.647, -10.809, 5.35], [-8.647, -2.162, 5.35], [-4.324, -10.809, 5.35], [-4.324, -6.486, 5.35], [-8.647, -6.486, 5.35], [-10.822, -6.509, 6.851], [-2.181, -2.146, 6.878], [-6.476, -6.492, 6.854], [-6.465, -2.148, 6.874], [-10.798, -10.802, 6.887], [-6.499, -10.798, 6.892], [-2.201, -4.354, 8.346], [-6.39, -4.337, 8.364], [-6.481, -12.963, 8.421], [-6.405, 0.005, 8.425], [-6.525, -8.61, 8.421], [-10.8, -8.629, 8.424], [-8.606, -4.266, 9.702], [-8.569, -0.122, 9.89], [-4.34, -8.818, 9.896], [-8.664, -8.422, 10.006], [-4.279, -4.419, 10.002], [-8.596, -12.886, 10.04], [-8.99, -2.274, 11.266], [-4.501, -10.974, 11.368], [-8.663, -10.567, 11.533], [-4.382, -2.19, 11.504], [-4.28, -6.698, 11.531], [-8.654, -6.142, 11.542], [-2.869, -2.49, 13.866], [-7.16, -10.22, 13.883], [-5.747, -2.47, 13.898], [-7.117, -5.142, 13.884], [-10.063, -10.2, 13.913], [-8.527, -2.564, 13.872], [-10.097, -5.097, 13.878], [-5.76, -7.692, 13.902], [-2.838, -7.751, 13.926], [-4.237, -10.4, 13.946], [-5.816, -12.893, 13.991], [-4.275, -5.232, 13.976], [-11.407, -12.96, 14.014], [-8.561, -7.804, 14.021], [-4.26, 0.009, 14.049], [-1.39, -1.71, 16.028], [-10.06, -6.838, 16.032], [-5.718, -9.453, 16.065], [-10.052, -11.987, 16.102], [-5.728, -4.263, 16.074], [-8.604, -4.288, 16.022], [-4.294, -1.727, 16.09], [-8.605, -9.499, 16.114], [-4.273, -12.057, 16.096], [-4.284, -6.901, 16.104], [-7.121, -6.844, 16.145], [-7.138, -1.695, 16.177], [-7.138, -12.008, 16.201], [-2.83, -4.263, 16.172], [-11.472, -9.451, 16.193], [-5.66, -0.75, 18.252], [-5.652, -11.124, 18.253], [-9.98, -8.527, 18.257], [-5.664, -5.946, 18.252], [-1.329, -3.355, 18.234], [-11.478, -11.249, 18.273], [-7.148, -8.64, 18.261], [-2.831, -6.068, 18.256], [-7.161, -3.475, 18.254], [-2.823, -0.884, 18.25], [-8.647, -0.765, 18.254], [-8.645, -11.136, 18.285], [-4.324, -8.539, 18.277], [-8.643, -5.958, 18.233], [-4.333, -3.358, 18.269], [-4.259, -12.072, 20.416], [-8.581, -9.466, 20.423], [-4.264, -6.867, 20.415], [-8.584, -4.288, 20.402], [-4.262, -1.686, 20.411], [-7.161, -1.688, 20.416], [-7.16, -12.072, 20.421], [-11.481, -9.464, 20.429], [-7.168, -6.872, 20.412], [-2.838, -4.278, 20.421], [-10.025, -12.062, 20.419], [-5.709, -9.479, 20.413], [-10.024, -6.87, 20.404], [-5.707, -4.284, 20.415], [-1.379, -1.698, 20.401], [-11.469, -12.898, 22.572], [-7.149, -10.3, 22.574], [-2.824, -7.704, 22.57], [-7.149, -5.114, 22.566], [-2.823, -2.515, 22.568], [-1.346, -0.009, 22.569], [-9.997, -10.39, 22.582], [-5.676, -7.787, 22.57], [-9.994, -5.197, 22.569], [-5.674, -2.604, 22.572], [-4.296, -0.01, 22.573], [-4.298, -10.384, 22.57], [-8.62, -7.79, 22.572], [-4.299, -5.197, 22.569], [-8.616, -2.607, 22.56], [-10.036, -12.073, 24.738], [-5.711, -9.468, 24.729], [-10.032, -6.883, 24.728], [-5.713, -4.293, 24.728], [-1.381, -1.688, 24.716], [-7.127, -1.692, 24.719], [-7.131, -12.065, 24.721], [-11.459, -9.475, 24.725], [-7.13, -6.88, 24.721], [-2.811, -4.29, 24.719], [-4.269, -12.063, 24.727], [-8.595, -9.486, 24.736], [-4.272, -6.88, 24.734], [-8.59, -4.288, 24.721], [-4.27, -1.698, 24.734], [-5.65, -0.773, 26.897], [-5.643, -11.124, 26.876], [-9.973, -8.552, 26.881], [-5.653, -5.967, 26.886], [-1.316, -3.357, 26.855], [-11.464, -11.257, 26.894], [-7.148, -8.654, 26.885], [-2.829, -6.091, 26.886], [-7.142, -3.468, 26.876], [-2.82, -0.894, 26.873], [-8.632, -0.759, 26.872], [-8.64, -11.141, 26.904], [-4.315, -8.544, 26.893], [-8.626, -5.96, 26.884], [-4.321, -3.354, 26.892]]}}], "notes_on_the_results": {"notes": ["in cell 1 the two interfaces together are rich in the semiconductor's anions, as the search could choose among a face's endings and add atoms; a real contact with fewer to draw on could have another barrier", "the search could add or remove atoms at the chemical potentials given, as if from a reservoir, and the interface energy includes what that gained; had the two crystals been their only source, with pure elements left over, the same cells would give 1.56 J/m², or less if those elements reacted in turn", "the calculated gap is 0.2 to 0.4 eV narrower than the measured one"]}, "run_times": ["structure search with the learned potential PET-MAD (225 atoms): 922 s on 16 vCPUs (AMD EPYC).", "r²SCAN relaxation in our DFT code (225 atoms): 206 s on 60 vCPUs (AMD EPYC).", "r²SCAN single point in our DFT code (225 atoms): 351 s on 60 vCPUs (AMD EPYC)."]}